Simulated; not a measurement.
{"formula": "LaRhAl6", "space_group": "P4/mmm", "property": "plasma frequency and Fermi velocity", "method": {"name": "r²SCAN", "program": "The DFT code and BoltzTraP2 26.3.1", "known_error": "In our tests on 28 metals, its plasma frequencies missed the measured ones by 13% in the median and were mostly too high, most of all in the magnets Fe and FeSn, at 1.7 and 2.6 times the measured."}, "notes": ["BoltzTraP2 interpolated the bands from 135 irreducible k-points. The sums over the Fermi surface are at 300 K, without spin–orbit coupling. The plasma frequency is Drude's, unscreened. All electrons are taken to have one mean free path λ, which isn't calculated. Correlations that make electrons heavier are left out."], "structure": {"cell": {"a": 4.282, "c": 8.408}, "sites": [["La", "1a", 0, 0, 0], ["Rh", "1b", 0, 0, 0.5], ["Al", "2h", 0.5, 0.5, 0.1492], ["Al", "4i", 0, 0.5, 0.3387]], "relaxed_in": "r²SCAN", "starting_structure": "a calculated one from the Open Quantum Materials Database"}, "values": {"plasma_frequency_eV": 4.51, "rms_fermi_velocity_1e5_m_per_s": 7.4, "resistivity_times_mean_free_path_1e-16_ohm_m2": 18.4, "lowest_plasma_frequency_eV": 3.85, "highest_plasma_frequency_eV": 4.81, "resistivity_times_mean_free_path_along_best_axis_1e-16_ohm_m2": 16.1, "resistivity_times_mean_free_path_along_worst_axis_1e-16_ohm_m2": 26.1}, "ground_state": {"method": "r²SCAN", "program": "dft", "energy_above_hull_meV_per_atom": 17, "magnetic_order": "none"}, "notes_on_the_results": {"notes": ["The plasma frequency is 4.81 eV in the ab plane and 3.85 along c, with a root mean square of 4.51. On their own k-mesh, these sums have 0.27 states per eV and atom at the Fermi level.", "The resistivity times λ is 16.1 × 10⁻¹⁶ Ω m² in the ab plane and 26.1 along c, with a harmonic mean of 18.4."]}, "run_times": {"this_property": ["r²SCAN single point with band energies, 2 runs (8 atoms, 294 k-points): 10 s (bands at 60 k-points) and 11 s (bands at 135 k-points) on 4 vCPUs (AMD EPYC).", "r²SCAN single point with band energies (8 atoms, 294 k-points, bands at 320 k-points): 9 s on 16 vCPUs (AMD EPYC).", "BoltzTraP2, band interpolation and Boltzmann transport, 2 runs (8 atoms, 4 bands): 8 s (60 irreducible k-points) and 9 s (135 irreducible k-points) on 4 vCPUs (AMD EPYC).", "Together these used 4.9 vCPU-minutes."]}}